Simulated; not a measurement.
{"formula": "Co3Se2S2", "space_group": "C2/m", "property": "relaxed structure and formation energy", "method": {"name": "r²SCAN", "program": "dft", "known_error": "On magnetic metals in our tests, it missed measured formation enthalpies by 0.08 eV per atom and volumes by 2% on average. Its competing phases and elements may have used any of our builds. Put on one zero, their energies agreed within 0.13 meV per atom in nine of ten, but about one magnetic run in fifty ended in another state."}, "notes": ["A learned potential took the relaxation's first steps, and DFT finished it. No distortion of lower symmetry was looked for, except any that an order of spins or orbitals brings, so the crystal may be unstable against one.", "The hull is built from a list of measured and predicted phases of these elements, in the same method. Most of those were relaxed by a learned potential and then loosely by DFT, which in a few left the potential's cell as it was.", "In our tests the cohesive energies of 22 transition metals missed by 0.4 eV per atom on average, and a compound carries its elements' errors in proportion.", "A label such as Co1 counts that element's sites, in the structure's order.", "Our list of phases has no other structure of this formula, so none was compared.", "r²SCAN can give a metal moments that are too large, or that the real one lacks, and can choose the wrong order."], "caution": "Some of these results are doubtful; see the notes after them.", "structure": {"cell": {"a": 11.864, "b": 3.479, "c": 5.986, "beta": 115.72}, "sites": [["Co", "2a", 0, 0, 0], ["Co", "4i", 0.2579, 0, 0.2373], ["Se", "4i", 0.365, 0, 0.689], ["S", "4i", 0.1409, 0, 0.8278]], "relaxed_in": "r²SCAN", "before_relaxation": {"source": "a calculated one from the Alexandria database", "space_group": "C2/m", "cell": {"a": 11.848, "b": 3.456, "c": 5.944, "beta": 119.44}, "sites": [["Co", "2a", 0, 0, 0], ["Co", "4i", 0.2692, 0, 0.2326], ["Se", "4i", 0.3672, 0, 0.7036], ["S", "4i", 0.1269, 0, 0.8121]]}}, "values": {"formation_energy_eV_per_atom": -0.388, "energy_above_hull_meV_per_atom": 52, "cohesive_energy_eV_per_atom": 3.98, "band_gap_eV": 0.0, "states_at_fermi_level_per_eV_per_atom": 0.02, "unenhanced_sommerfeld_coefficient_mJ_per_K2_per_mol_of_atoms": 0.05, "density_g_per_cm3": 5.95, "volume_Å3_per_atom": 15.9, "magnetic_order": "antiferromagnetic", "kind_of_order_is_decided_in_this_method": true, "net_moment_μB_per_formula_unit": 0.0, "dimensions_of_bonding": 3, "is_polar": false, "nearest_neighbours_Å": {"Co–S": 2.23, "Co–Se": 2.43}, "neighbours": {"Co1": "2 S at 2.31 Å, 4 Se at 2.54 Å and 2 Co at 2.76 Å [CoS₂Se₄ octahedron, angles 86 to 94°]", "Co2": "3 S (1 at 2.23 and 2 at 2.24 Å), 3 Se (2 at 2.43 and 1 at 2.44 Å) and 1 Co at 2.76 Å [CoS₃Se₃ octahedron, angles 82 to 102°]", "Se": "5 Co (2 at 2.43, 1 at 2.44 and 2 at 2.54 Å)", "S": "4 Co (1 at 2.23, 2 at 2.24 and 1 at 2.31 Å)"}, "lowest_mixture_of_other_formulas": [{"formula": "Co3S4", "space_group": "Fd-3m", "share_of_atoms": 0.5, "formation_energy_eV_per_atom": -0.541, "structure_is_from": "the Materials Project"}, {"formula": "Co3Se4", "space_group": "Fd-3m", "share_of_atoms": 0.5, "formation_energy_eV_per_atom": -0.339, "structure_is_from": "the Materials Project"}], "energy_above_that_mixture_meV_per_atom": 52}, "notes_on_the_results": {"notes": ["The states at the Fermi level are averaged over about 0.1 eV. Its bands overlap so little that this average may be what gives it most of them, so they and the Sommerfeld coefficient are only rough.", "Through its 4 Se and 2 S, Co1 shares faces with 2 Co, edges with 2 Co, and corners with 12 Co (Co–S/Se–Co 126 to 132°). Through its 3 Se and 3 S, Co2 shares a face with 1 Co, edges with 6 Co, and corners with 6 Co (Co–S/Se–Co 126 to 132°).", "The formation energy is relative to ferromagnetic fcc Co (lower in r²SCAN than its usual form), trigonal Se and orthorhombic S₈.", "Any gap is under 0.05 eV, as the valence and conduction bands touch or nearly do. They are at most 0.04 eV apart.", "Its bands, in r²SCAN, touch or overlap only slightly, and that functional can close a real gap."]}, "run_times": {"relaxation_and_ground_state": ["The learned potential PET-OMat, first guess at the structure, which DFT may not use (7 atoms): 9 s on 4 vCPUs (AMD EPYC).", "r²SCAN single point, 13 runs (7 atoms): from 10 s (300 k-points, light settings) to 51 s (300 k-points, spin-polarised, light settings) on 4 vCPUs, summing to 6.5 min.", "r²SCAN single point, 25 runs (spin-polarised): from 8 s (14 atoms, 180 k-points, light settings) to 54 s (14 atoms, 480 k-points) on 16 vCPUs, summing to 7.6 min.", "r²SCAN relaxation, 7 runs (spin-polarised): from 21 s (7 atoms, 384 k-points, 7 steps) to 45 s (14 atoms, 6×6×6 k-mesh, 7 steps) on 16 vCPUs (AMD EPYC), summing to 3.6 min.", "r²SCAN single point with band energies, 2 runs (14 atoms, 480 k-points, spin-polarised): 52 s (bands at 29 k-points) and 1.7 min (bands at 584 k-points) on 16 vCPUs (AMD EPYC).", "Together these used 4.1 vCPU-hours."]}}